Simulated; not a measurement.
{"formula": "MgNiTi(PO4)3", "space_group": "R3c", "property": "magnetic moments under pressure", "method": {"name": "r²SCAN+U (U = 2.4 eV on Ni and 1.4 eV on Ti), from cells of slightly less and more volume with the shape and atoms relaxed, at 0 K", "program": "dft", "known_error": "In our tests of r²SCAN on three strongly magnetic metals, the net moment's fall with pressure was within 12% of the measured one in two of them, but three times too small in YFe₂, and in 29 crystals whose d ln m/d ln V was 1 or more, another meta-GGA found no magnetic order in half, and typically differed by a factor of two in the rest."}, "notes": ["The remaining notes are on the crystal's structure and ground state.", "r²SCAN+U can choose the wrong magnetic order, or give one to a crystal that really has none."], "caution": "The crystal's structure or ground state is in some doubt; see the notes after the results.", "structure": {"cell": {"a": 8.511, "c": 20.369}, "sites": [["Mg", "6a", 0, 0, -0.0004], ["Ni", "6a", 0, 0, 0.1382], ["Ti", "6a", 0, 0, 0.3536], ["P", "18b", 0.0012, 0.2946, 0.2457], ["O", "18b", 0.002, 0.1999, 0.1833], ["O", "18b", 0.006, 0.1921, 0.3073], ["O", "18b", 0.0216, 0.1844, 0.922], ["O", "18b", 0.1679, 0.4852, 0.2388]], "relaxed_in": "r²SCAN+U (U = 2.4 eV on Ni and 1.4 eV on Ti)", "starting_structure": "a calculated one from the Materials Project"}, "values": {"log_moment_slope_with_log_volume": 1.97, "hydrostatic_bulk_modulus_GPa": 126}, "ground_state": {"method": "r²SCAN+U", "program": "dft", "energy_above_hull_meV_per_atom": 67, "magnetic_order": "ferromagnetic"}, "notes_on_the_results": {"notes": ["With 2% less and more volume (steps of 0.02 in ln V), and the shape and atoms relaxed, in the same magnetic order, the pressure changes by +2.64 and −2.39 GPa, which is a bulk modulus of 126 GPa. Each 1% of volume changes a by 0.29% and c by 0.42%.", "The integral of the spin density's size, which is 0.11 μB per atom, changes by −3.91% when squeezed and by +3.97% when stretched, so d ln m/d ln V is 1.97. The net moment doesn't change.", "The remaining notes are on the crystal's structure and ground state.", "The gap depends on the magnetic order: on the k-points of the final runs in r²SCAN+U, an order with opposed spins at +18.0 meV per Ni has a gap of about 0.3 eV, where the given order has none.", "The crystal comes out as a metal with its U, which suits insulators: a U favours moments, and an order of charges or orbitals that would open a gap can be missed."]}, "run_times": {"this_property": ["r²SCAN+U relaxation in a fixed cell, 5 runs (36 atoms, 6×6×6 k-mesh, spin-polarised): from 68 s (5 steps) to 5.3 min (6 steps) on 16 vCPUs, summing to 15 min."]}}